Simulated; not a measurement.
{"formula": "Zr5CoSb3", "space_group": "P6_3/mcm", "property": "electric field gradients and quadrupole couplings", "method": {"name": "r²SCAN", "program": "dft", "known_error": "In our tests on 74 crystals, none a known magnet or with a U, 83 quadrupole couplings lay typically 10% from the measured ones, but small ones can be far off, and in four salts with nearly degenerate d orbitals Fe's Mössbauer splittings were mostly 1.6 to 3 times too large."}, "notes": ["The gradients are for atoms at rest. Vzz is the tensor's principal value of largest size. A coupling is the size of eQVzz/h, for the isotope's tabulated quadrupole moment Q (Stone, IAEA, INDC(NDS)-0833, 2021). A site's number counts its element's sites in the structure's order.", "Spin–orbit coupling is left out, which can move the gradients at and beside Sb. In our tests it moved some heavy elements' by next to nothing, and Bi's in Bi₂Se₃ by over half.", "The gradients are those of the magnetic state, whose order, uneven filling of the orbitals or slight distortion can give a site a gradient or an asymmetry that the structure's symmetry forbids. Where it makes a site's atoms differ, the largest is given. An NQR line leaves out the hyperfine field of that order, which would split it.", "The remaining notes are on the crystal's structure and ground state.", "r²SCAN puts the magnetic metals Cr, Fe and Co too low in energy beside many of their compounds, so one that has been made can seem unstable, most of all where that element is among its competing phases.", "r²SCAN can give a metal moments that are too large, or that the real one lacks, and can choose the wrong order."], "caution": "Some of these results are doubtful; see the notes after them.", "structure": {"cell": {"a": 8.632, "c": 5.774}, "sites": [["Zr", "4d", "1/3", "2/3", 0], ["Zr", "6g", 0.2537, 0, 0.25], ["Co", "2b", 0, 0, 0], ["Sb", "6g", 0.6097, 0, 0.25]], "relaxed_in": "r²SCAN", "starting_structure": "a calculated one from the Materials Project"}, "values": {"sites": {"Zr1": {"Vzz_1e21_V_per_m2": -1.1, "asymmetry": 0.0, "isotope": "91Zr", "quadrupole_coupling_size_MHz": 4.67, "highest_NQR_line_MHz": 1.4}, "Zr2": {"Vzz_1e21_V_per_m2": -3.74, "asymmetry": 0.52, "isotope": "91Zr", "quadrupole_coupling_size_MHz": 15.9, "highest_NQR_line_MHz": 4.56}, "Co": {"Vzz_1e21_V_per_m2": 0.5, "asymmetry": 0.0, "isotope": "59Co", "quadrupole_coupling_size_MHz": 5.04, "highest_NQR_line_MHz": 1.08}, "Sb": {"Vzz_1e21_V_per_m2": -6.62, "asymmetry": 0.78, "Vzz_axis": "at right angles to c", "isotope": "121Sb", "quadrupole_coupling_size_MHz": 87.0, "highest_NQR_line_MHz": 23.9}}}, "ground_state": {"method": "r²SCAN", "program": "dft", "energy_above_hull_meV_per_atom": 17, "magnetic_order": "antiferromagnetic"}, "notes_on_the_results": {"notes": ["By Löwdin's projections, Sb's p orbital along the axis of Vzz holds 1.26 electrons, and the two across it 1.21 each on average. These counts move charge from anions to cations, so they compare only between sites with like neighbours, and to about 0.03 electron. In our tests an imbalance of under 0.2 electron followed the gradient poorly.", "At Zr1, Zr2 and Co, a coarser mesh of k-points may change the gradient by up to a quarter, or by 0.04 × 10²¹ V/m² where it is small."]}, "run_times": {"this_property": ["r²SCAN single point with electric field gradients, 2 runs (18 atoms, spin-polarised): 59 s (704 k-points) and 81 s (324 k-points) on 16 vCPUs (AMD EPYC).", "r²SCAN single point (18 atoms, 324 k-points, spin-polarised): 2.1 min on 16 vCPUs (Intel Xeon).", "Together these used 71 vCPU-minutes."]}}